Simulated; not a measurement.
{"formula": "CH6LiN5O5", "space_group": "P2_1/c", "property": "spin–orbit splittings at the band edges", "method": {"name": "r²SCAN with spin–orbit coupling", "program": "dft", "known_error": "In our tests on 11 semiconductors with no atom heavier than tellurium, r²SCAN's split-off energies were typically 5% under the measured ones (in Carrier and Wei, arXiv:cond-mat/0403409), while its gaps are usually too narrow, and its spin splittings have had only one test against measurement (Sakano et al., arXiv:1205.3005)."}, "notes": ["The bands, and so the gap, were made self-consistent with spin–orbit coupling, with no atom moved.", "The crystal has an inversion, which with time reversal keeps every level twofold, so no band's spins are split.", "Coordinates of k are in the reciprocal axes of the conventional cell.", "The remaining notes are on the crystal's structure and ground state.", "In a crystal of molecules, the gap in r²SCAN+rVV10 was typically 35 to 45% narrower than by G₀W₀ in our tests."], "structure": {"cell": {"a": 7.544, "b": 12.799, "c": 7.144, "beta": 99.14}, "sites": [["Li", "4e", 0.0166, 0.0904, 0.2389], ["C", "4e", 0.4212, 0.1055, 0.3308], ["O", "4e", 0.0779, 0.6318, 0.0349], ["O", "4e", 0.0928, 0.6615, 0.4847], ["O", "4e", 0.0896, 0.0509, 0.7939], ["O", "4e", 0.2431, 0.2404, 0.3887], ["O", "4e", 0.4733, 0.7463, 0.9904], ["N", "4e", 0.2858, 0.0489, 0.2427], ["N", "4e", 0.3652, 0.5359, 0.6879], ["N", "4e", 0.3962, 0.2048, 0.4157], ["N", "4e", 0.4207, 0.5604, 0.1656], ["N", "4e", 0.4592, 0.0289, 0.7578], ["H", "4e", 0.0185, 0.6017, 0.9139], ["H", "4e", 0.0421, 0.0989, 0.8822], ["H", "4e", 0.0933, 0.738, 0.5042], ["H", "4e", 0.2019, 0.605, 0.0599], ["H", "4e", 0.2092, 0.6342, 0.5456], ["H", "4e", 0.2185, 0.0635, 0.8066]], "relaxed_in": "r²SCAN+rVV10", "starting_structure": "a measured one from the Crystallography Open Database"}, "values": {"r²SCAN_gap_without_the_coupling_eV": 3.57, "r²SCAN_gap_with_the_coupling_eV": 3.57, "valence_top_at": "near k = (0.42, 0, 0.42)", "conduction_bottom_at": "Γ", "valence_spin_splitting_meV": 0, "valence_spin_splitting_coefficient_α_eV_Å": 0, "conduction_spin_splitting_meV": 0, "conduction_spin_splitting_coefficient_α_eV_Å": 0}, "ground_state": {"method": "r²SCAN+rVV10", "program": "dft", "energy_above_hull_meV_per_atom": 331, "magnetic_order": "none"}, "notes_on_the_results": {"notes": ["Without the coupling, neither edge is a threefold level that lies clear of the other bands, so no split-off energy is given.", "The remaining notes are on the crystal's structure and ground state.", "Its volume ends 6% smaller than in the measured structure from which it began. The calculation leaves out thermal and zero-point expansion."]}, "run_times": {"this_property": ["r²SCAN single point, 2 runs (72 atoms): 10 s (20 k-points) and 33 s (60 k-points) on 16 vCPUs (Intel Xeon).", "r²SCAN single point with band energies, 3 runs (72 atoms, 20 k-points): from 7 s (bands at 10 k-points) to 48 s (bands at 69 k-points) on 16 vCPUs, summing to 99 s.", "r²SCAN+SOC single point with band energies (72 atoms, 20 k-points, with a search for the band edges over many further k-points): 80 s on 16 vCPUs (Intel Xeon).", "Together these used 59 vCPU-minutes."]}}